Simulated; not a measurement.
{"formula": "SiAsTe3", "space_group": "R-3", "property": "point defect", "of": {"defect": "Se on Te's site"}, "method": {"name": "r²SCAN+rVV10 supercell at one k-point, searched from several starting structures in PBEsol, corrected for its size, and set against HSE06's band edges", "program": "VASP 6.6.1, with our DFT code for the band edges and the permittivity, and pydefect 0.10.1 for the correction", "known_error": "This sort of defect wasn't checked systematically, but donors' levels deeper than 0.1 eV were 0.4 eV from measured ones on average, and anion vacancies' 0.6 eV; formation energies were 0.5 eV off for Schottky and Frenkel pairs, nearly all in halides, and a like calculation of neutral oxygen vacancies was 0.8 eV off."}, "notes": ["Charges from +2 to −2 were calculated, in a supercell of 50 atoms whose images lie 10.7 Å apart. There, at one mean-value k-point, away from Γ, VASP relaxed 17 defect structures with PBEsol, and then, with r²SCAN+rVV10, the best at each charge that the defect held. A relaxation stops, often at its first step in the second functional, once it is predicted to gain under 4 meV more in the first or 8 meV in the second, and that gain is counted. One that runs out of steps may have up to 50 meV left. The size correction (after Kumagai and Oba) uses a static permittivity of 12 to 66 by axis.", "An electron that might trap itself beside it wasn't sought. Only the nearest neighbours are listed, so longer bonds may be left out.", "The remaining notes are on the crystal's structure and ground state.", "Without spin–orbit coupling, a narrow gap in r²SCAN+rVV10 of a compound of Sb, Te, Hg or Tl can be too wide as well as too narrow.", "With spin–orbit coupling a gap in r²SCAN+rVV10 is usually too narrow, so it needn't be nearer the real one than the gap without."], "caution": "Some of these results are doubtful; see the notes after them.", "values": {"host_band_gap_eV": 1.03, "stable_charges": [0], "transition_levels": [], "formation_energy_with_fermi_level_at_valence_band_top_eV": {"0": 0.33, "-2": 2.5}, "formation_energy_with_fermi_level_in_mid_gap_eV": 0.33, "growth_for_these_energies": {"favours_the_defect": "most", "chemical_potentials_from_elements_at_0_K_eV": {"Se": -0.66, "Te": 0.0}, "in_equilibrium_with": ["solid SiAs₂ from the Materials Project", "solid SiTe₂ (structure by analogy)", "solid SiAsSe (structure by analogy)"]}}, "structure": {"cell": {"a": 6.964, "c": 21.235}, "sites": [["Si", "6c", 0, 0, 0.0537], ["As", "6c", 0, 0, 0.3317], ["Te", "18f", 0.0026, 0.3488, 0.9127]], "relaxed_in": "r²SCAN+rVV10", "starting_structure": "a guess, made by putting other elements into another crystal's structure, and relaxing or resizing it with learned potentials"}, "ground_state": {"method": "r²SCAN+rVV10", "program": "our DFT code", "energy_above_hull_meV_per_atom": 2, "magnetic_order": "none"}, "notes_on_the_results": {"notes": ["Aligned by the mean electrostatic potential, HSE06's valence-band top lies 0.15 eV below r²SCAN+rVV10's, and its conduction-band bottom 0.11 eV above r²SCAN+rVV10's, whose gap is 0.77 eV with the supercell's settings. These values leave out spin–orbit coupling, which narrows the ground state's gap by 0.11 eV. Unless it is said below, a deep level stays put while those edges move, so its depth changes by that edge's shift.", "The defect is neutral at every Fermi level, with no level in the gap. No negative state was found to be stable in the gap (though the crossing (0/−2) lies only 0.06 eV inside the conduction band).", "At a charge of 0, it has 1 Si at 2.28 Å and 2 As at 2.80 to 2.89 Å, where Te had 1 Si at 2.52 Å and 2 As at 2.90 to 2.97 Å.", "At a charge of −2 it or the atoms near it can rearrange, but the best such structure that was found misses being stable by 0.12 eV where it comes nearest: it has 2 As at 2.50 to 2.68 Å and 1 Si at 2.56 Å, where Te had 1 Si at 2.52 Å and 2 As at 2.90 to 2.97 Å, and lies 0.4 Å off the site, and 2 Si atoms have moved 0.7 to 0.9 Å off their sites.", "These energies put the crystal 2 meV per atom above its competing phases of other formulas, which is within the functional's error, so it is taken as level with them, which narrows the chemical potentials' range or fixes them.", "At a charge of −2 at least one starting structure didn't settle, or rearranged the whole cell, and is left out."]}, "run_times": {"this_property": ["Our DFT code, r²SCAN single point, 2 runs (10 atoms): 8 s (50 k-points) and 16 s (162 k-points) on 4 vCPUs (AMD EPYC).", "Our DFT code, r²SCAN single point with band energies, 2 runs (10 atoms, 98 k-points): 9 s (bands at 89 k-points) and 10 s (bands at 67 k-points) on 16 vCPUs (AMD EPYC).", "Our DFT code, r²SCAN single point with band energies, 3 runs (10 atoms): from 6 s (81 k-points, bands at 4 k-points) to 18 s (98 k-points, bands at 45 k-points) on 4 vCPUs (AMD EPYC), summing to 37 s.", "Our DFT code, HSE06 single point with band energies (10 atoms, 4×4×4 k-mesh, bands at 2 k-points): 3.4 min on 16 vCPUs (Intel Xeon).", "Our DFT code, r²SCAN DFPT Γ-point phonons, permittivity and Born charges with their ground state (10 atoms, 98 k-points, further k-points of its own for the field's response): 1.9 min on 16 vCPUs (AMD EPYC).", "pydefect, finite-size charge corrections, 15 runs: 3 to 4 s each on 4 vCPUs (AMD EPYC), summing to 49 s.", "Its runs, timed or not, include those on the perfect crystal, and any on an element, but not those behind its hull of competing phases."]}}